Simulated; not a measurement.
{"formula": "Nd2HfS5", "space_group": "Pnma", "property": "effective masses", "method": {"name": "r²SCAN without spin–orbit coupling or phonons, as the bare bands' conductivity masses, averaged over each edge's carriers at 300 K", "program": "Our DFT code and BoltzTraP2 26.3.1", "known_error": "We have no test with 4f electrons in the core, and in our tests against HSE06 with spin–orbit coupling, r²SCAN's mean masses were 8% off for the electrons of 12 semiconductors and 13% off for the holes of nine, which were mostly too light."}, "notes": ["A carrier's mass is the harmonic mean over directions.", "The distance to the next band is the least at one k-point, among the states within 0.1 eV of the edge.", "Real 4f levels, which are left out, can lie within the gap, and then take the place of a band edge.", "The remaining notes are on the crystal's structure and ground state.", "Nd is calculated as trivalent, with its 4f electrons held in the core, so their moment and levels are left out. Its PAW file is pslibrary's, regenerated with an added f projector that was set by agreement with VASP.", "The gap in r²SCAN is typically 20 to 30% too narrow, by our tests.", "The ground state's values with spin–orbit coupling are our DFT code's without it, plus the changes that VASP finds in r²SCAN, since our DFT code can't add it with our PAW files that hold 4f electrons in the core."], "structure": {"cell": {"a": 11.616, "b": 7.995, "c": 7.384}, "sites": [["Nd", "8d", 0.1756, 0.001, 0.0371], ["Hf", "4c", 0.4929, 0.25, 0.0725], ["S", "4c", 0.2053, 0.25, 0.3244], ["S", "4c", 0.3161, 0.25, 0.8457], ["S", "4c", 0.4951, 0.25, 0.4417], ["S", "8d", 0.0839, 0.0345, 0.6658]], "relaxed_in": "r²SCAN", "starting_structure": "a calculated one from the Materials Project"}, "values": {"electron_mass_mₑ": 0.63, "electron_masses_by_direction_mₑ": {"along b": 0.5, "along a": 0.69, "along c": 0.75}, "electron_density_of_states_mass_mₑ": 0.62, "effective_density_of_conduction_states_at_300_K_per_cm3": 1.2e+19, "conduction_bottom_at": "Γ", "distance_to_the_next_conduction_band_eV": 0.56, "hole_mass_mₑ": 0.67, "hole_masses_by_direction_mₑ": {"along c": 0.46, "along b": 0.69, "along a": 1.1}, "hole_density_of_states_mass_mₑ": 0.65, "effective_density_of_valence_states_at_300_K_per_cm3": 1.3e+19, "valence_top_at": "Γ", "distance_to_the_next_valence_band_eV": 0.22}, "ground_state": {"method": "r²SCAN", "program": "our DFT code", "energy_above_hull_meV_per_atom": 0, "magnetic_order_without_4f_moments": "none"}, "run_times": {"this_property": ["Our DFT code, r²SCAN single point with band energies, 6 runs (32 atoms, 18 k-points): from 20 s (bands at 24 k-points) to 83 s (bands at 320 k-points) on 16 vCPUs (AMD EPYC), summing to 5.4 min.", "BoltzTraP2, band interpolation and Boltzmann transport (32 atoms, 5 bands, 421 irreducible k-points): 6 s on 4 vCPUs (AMD EPYC).", "Together these used 87 vCPU-minutes."]}}